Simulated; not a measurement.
{"formula": "Cs3PmU2S6", "space_group": "C2/m", "property": "band gap", "method": {"name": "HSE06, without phonons or spin–orbit coupling", "program": "our DFT code", "known_error": "We have no test on such magnets, and in our tests on four magnetic dioxides of actinides HSE06 missed the measured gap by 0.3 eV on average."}, "notes": ["The least direct gap is taken within one spin.", "Real 4f levels can lie within the gap, and absorb light below it.", "HSE06 with spin–orbit coupling isn't set up here for magnets.", "Spin–orbit coupling, which is left out, splits a partly filled f shell, and may change this gap markedly.", "Coordinates of k are in the reciprocal axes of the conventional cell.", "The remaining notes are on the crystal's structure and ground state.", "Pm is calculated as trivalent, with its 4f electrons held in the core, so their moment and levels are left out. Its PAW file is pslibrary's, regenerated with an added f projector that was set by agreement with VASP.", "A partly filled 5f shell has several states in r²SCAN, and a calculation can end in one that is up to 0.1 eV per atom above the lowest, with another gap and another ranking of the magnetic orders.", "The ground state's moments on uranium are the spins alone, without the orbital moments that spin–orbit coupling brings. The real moments on uranium, and their order, may be quite different, or they may vanish.", "r²SCAN puts the filled 5f levels of uranium too high and the empty ones too low, which can close a gap, and then makes its magnetic order unreliable.", "The ground state's values with spin–orbit coupling are our DFT code's without it, plus the changes that VASP finds in r²SCAN, since our DFT code can't add it with our PAW files that hold 4f electrons in the core.", "r²SCAN+rVV10 can give a metal moments that are too large, or that the real one lacks, and can choose the wrong order."], "caution": "The crystal's structure or ground state is in some doubt; see the notes after the results.", "values": {"band_gap_eV": 0.35, "gap_type": "indirect", "valence_top_at": "Γ", "conduction_bottom_at": "zone-boundary point k = (0.5, 0.5, −0.5)", "least_direct_gap_eV": 0.55, "least_direct_gap_at": "zone-boundary point k = (0.5, 0.5, −0.5)", "band_gap_with_spin_orbit_eV": null}, "structure": {"cell": {"a": 7.222, "b": 12.526, "c": 8.395, "beta": 106.73}, "sites": [["Cs", "2a", 0, 0, 0], ["Cs", "4g", 0, 0.3347, 0], ["Pm", "2d", 0, 0.5, 0.5], ["U", "4h", 0, 0.167, 0.5], ["S", "4i", 0.2266, 0, 0.686], ["S", "8j", 0.2298, 0.3326, 0.687]], "relaxed_in": "r²SCAN+rVV10", "starting_structure": "a calculated one from the Alexandria database"}, "ground_state": {"method": "r²SCAN+rVV10", "program": "our DFT code", "energy_above_hull_meV_per_atom": 0, "band_gap_eV": 0.0, "band_gap_with_spin_orbit_eV": 0.0, "magnetic_order_without_4f_moments": "ferromagnetic", "kind_of_order_is_decided_in_this_method": false}, "notes_on_the_results": {"notes": ["Both edges belong to the majority spin.", "The remaining notes are on the crystal's structure and ground state.", "The magnetic order is undecided, since the lowest states are too close to rank with confidence.", "The ground state's bands, in r²SCAN+rVV10, touch or overlap only slightly, and that functional can close a real gap.", "Spin–orbit coupling takes the ground state's density of states at the Fermi level from 0.18 to 0.00 per eV per atom."]}, "run_times": {"this_property": ["Our DFT code, HSE06 single point with band energies, 2 runs (12 atoms, 45 k-points, spin-polarised): 21 min (bands at 7 k-points) and 57 min (bands at 9 k-points) on 16 vCPUs.", "Our DFT code, HSE06 single point with band energies (12 atoms, 45 k-points, bands at 9 k-points, spin-polarised): 6.3 min on 32 vCPUs (AMD EPYC).", "Our DFT code, PBEsol+U single point, 3 runs (12 atoms, 8 k-points, spin-polarised): 14 s to 2.7 min each on 4 vCPUs (Intel Xeon), summing to 4.2 min.", "Our DFT code, PBEsol+U search for the lowest filling of the orbitals (12 atoms, 8 k-points, spin-polarised, light settings): 82 s on 4 vCPUs (Intel Xeon).", "Together these used 25 vCPU-hours."]}}